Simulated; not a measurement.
{"formula": "RaNiOsO6", "space_group": "P312", "property": "relaxed structure and formation energy", "method": {"name": "r²SCAN+U (U = 2.4 eV on Ni)", "program": "dft", "known_error": "On oxides and halides with a U in our tests, it missed measured formation enthalpies by 0.03 eV per atom and volumes by 1% on average."}, "notes": ["DFT took every step of the relaxation. No distortion of lower symmetry was looked for, except any that an order of spins or orbitals brings, so the crystal may be unstable against one.", "The values with spin–orbit coupling rest on a further run, with no atom moved and the spins started along c. All the others leave it out.", "The hull is built from a list of measured and predicted phases of these elements, in the same method. Most of those were relaxed by a learned potential and then loosely by DFT, which in a few left the potential's cell as it was.", "The energies of the metals with a U, and of O₂, F₂ and Cl₂, each have a shift that is fitted to measured formation enthalpies.", "The formation energy is relative to bcc Ra, Ni's fitted energy, hcp Os and O₂'s fitted energy.", "Our list of phases has no other structure of this formula, so none was compared.", "Nearly all the compounds of Ra from which the hull is built are copies of like elements' compounds, so a missing competing phase is likelier than usual.", "Radium has no stable isotope, so this crystal is radioactive.", "Its gap is called direct or indirect in the zone of the magnetic cell, which is twice as large as the crystal's primitive cell and folds its bands.", "In our tests on oxides of divalent Mn or Ni, the gap in r²SCAN with a U was mostly too narrow, by up to 1.8 eV.", "r²SCAN+U can choose the wrong magnetic order, or give one to a crystal that really has none."], "structure": {"cell": {"a": 5.269, "c": 5.724}, "sites": [["Ra", "1a", 0, 0, 0], ["Ni", "1d", "1/3", "2/3", 0.5], ["Os", "1f", "2/3", "1/3", 0.5], ["O", "6l", 0.4086, 0.0244, 0.6871]], "relaxed_in": "r²SCAN+U (U = 2.4 eV on Ni)", "before_relaxation": {"source": "a guess, made by putting other elements into another crystal's structure, with its cell estimated from like compounds, by learned potentials and a fit to DFT's volumes", "space_group": "P312", "cell": {"a": 5.208, "c": 5.621}, "sites": [["Ra", "1a", 0, 0, 0], ["Ni", "1d", "1/3", "2/3", 0.5], ["Os", "1f", "2/3", "1/3", 0.5], ["O", "6l", 0.3955, 0.0021, 0.691]]}}, "values": {"formation_energy_eV_per_atom": -1.636, "energy_above_hull_meV_per_atom": 23, "band_gap_eV": 0.55, "gap_is_direct": true, "least_direct_gap_eV": 0.55, "density_g_per_cm3": 6.89, "volume_Å3_per_atom": 15.29, "magnetic_order": "antiferromagnetic", "kind_of_order_is_decided_in_this_method": true, "net_moment_μB_per_formula_unit": 0.0, "formation_energy_with_spin_orbit_eV_per_atom": -1.636, "band_gap_with_spin_orbit_eV": 0.5, "dimensions_of_bonding": 3, "is_polar": false, "nearest_neighbours_Å": {"Os–O": 1.85, "Ni–O": 2.03, "Ra–O": 2.75}, "neighbours": {"Ra": "6 O at 2.75 Å [RaO₆ octahedron, angles 82 to 101°; 6 more O at 3.65 Å]", "Ni": "6 O at 2.03 Å", "Os": "6 O at 1.85 Å [OsO₆ octahedron, angles 81 to 101°]", "O": "1 Os at 1.85 Å, 1 Ni at 2.03 Å (Os–O–Ni 103°) and 1 Ra at 2.75 Å"}, "shortest_distances_of_other_pairs_Å": {"Ni–Os": 3.04}, "lowest_mixture_of_other_formulas": [{"formula": "Ra2OsO6", "space_group": "Fm-3m", "share_of_atoms": 0.5, "formation_energy_eV_per_atom": -2.136, "structure_is_by_analogy": true}, {"formula": "OsO4", "space_group": "C2/c", "share_of_atoms": 0.278, "formation_energy_eV_per_atom": -1.141, "structure_is_from": "the Materials Project"}, {"formula": "NiO", "space_group": "Fm-3m", "share_of_atoms": 0.222, "formation_energy_eV_per_atom": -1.234, "structure_is_from": "the Materials Project"}], "energy_above_that_mixture_meV_per_atom": 23}, "notes_on_the_results": {"notes": ["Through its 6 O, Ra shares corners with 6 Ni and 6 Os. Through its 6 O, Ni shares edges with 3 Os, and corners with 6 Ra. Through its 6 O, Os shares edges with 3 Ni, and corners with 6 Ra.", "The relaxed crystal is itself among the listed phases, one built by analogy with a form of BaNiOsO₆.", "Occupations of the d shells' natural orbitals, out of 1 for each spin, with U = 2.4 eV on Ni: Ni, majority 1.00, 0.99 × 2, 0.98 × 2 and minority 0.99, 0.98 × 2, 0.17 × 2."]}, "run_times": {"relaxation_and_ground_state": ["r²SCAN+U single point, 12 runs: from 11 s (9 atoms, 5×5×5 k-mesh, light settings) to 1.8 min (9 atoms, 384 k-points, spin-polarised) on 4 vCPUs, summing to 7.4 min.", "r²SCAN+U single point, 3 runs (18 atoms, spin-polarised): from 24 s (96 k-points, light settings) to 88 s (168 k-points) on 16 vCPUs (Intel Xeon), summing to 2.4 min.", "r²SCAN+U search for the lowest filling of the orbitals (9 atoms, 3×3×3 k-mesh, spin-polarised, light settings): 39 s on 4 vCPUs (Intel Xeon).", "r²SCAN+U relaxation (9 atoms, 7×7×7 k-mesh, spin-polarised, 8 steps): 89 s on 16 vCPUs (Intel Xeon).", "r²SCAN+U relaxation (9 atoms, 150 k-points, 9 steps): 51 s on 4 vCPUs (AMD EPYC).", "r²SCAN+U single point with band energies, 4 runs (18 atoms, spin-polarised): from 56 s (48 k-points, bands at 15 k-points) to 4.0 min (168 k-points, bands at 16 k-points) on 16 vCPUs (Intel Xeon), summing to 12 min.", "r²SCAN+U+SOC single point with band energies (18 atoms, 48 k-points, bands at 15 k-points): 4.7 min on 16 vCPUs (Intel Xeon).", "Together these used 6.1 vCPU-hours."]}}